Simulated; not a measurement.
{"material": "BiScO₃/LaSc₀.₅In₀.₅O₃ on KNbO₃(001)", "family": "junctions of perovskite oxides", "design": {"substrate": "KNbO3", "face": "001", "first": "BiScO3", "second": "LaSc0.5In0.5O3"}, "junction": "BiScO₃/LaSc₀.₅In₀.₅O₃ on KNbO₃(001)", "structure": "perovskite", "substrate": "KNbO₃", "face": "(001)", "method": {"program": "dft", "version": "0.2.0 for most permittivities and relaxations of superlattices", "settings": "PAW at 520 eV. Each layer is relaxed in r²SCAN as a strained bulk crystal. Its band edges are those of a dielectric-dependent hybrid, which is PBE0 with its share of exact exchange set once to the inverse of the layer's electronic permittivity in r²SCAN. r²SCAN adds the shifts from a finer k-mesh and from spin–orbit coupling. The potentials at the atoms of an r²SCAN superlattice line up the two layers, whose middles are held while the interfaces relax, and the barriers are the mean of its two interfaces'."}, "check_against_measurements": {"summary": "The barrier for holes was compared with five measured junctions (Schafranek et al., 2011; Treske et al., 2015; Baniecki et al., 2017; Kim et al., 2019; Hoffmann et al., 2026), which are too few for a verdict. Two of the five are photoemission values that their authors think 0.3 and 0.4 eV too small, and two more junctions were left out since laboratories disagree. Its mean error was 0.58 eV in a value, more than the measured values' mean size of 0.34 eV, and 0.43 eV in a change between two junctions, which beats predicting no change (0.73 eV) only through one of the five. Two barriers calculated as 1.1 eV were measured as 0.16 and 0.30 eV, and one calculated as −0.54 eV as 0.15 eV. HSE06, which hadn't been chosen beforehand, did better on the same five, with 0.37 eV in a value and 0.16 eV in a change. The barrier for electrons did worse than predicting no change, with a mean error of 1.2 eV on six junctions, whose values were derived from valence offsets and gaps, or from tunnelling fits that their authors call underestimates (Kim et al., 2017 and 2019; Cho et al., 2021). Alloys and the gaps are unchecked.", "properties": {"barrier for holes": {"bar": "missed, with too few cases, an error in a change of 0.43 eV, against a bar of 0.35 and 0.73 for predicting no change, and an error in a value of 0.58 eV, against a bar of 0.17", "least_change_taken_as_resolved": "0.75 eV"}}, "failed": {"barrier for electrons": "an error in a change of 0.83 eV, against a bar of 0.13 and 0.27 for predicting no change"}}, "warnings": "An alloy is one small ordered cell, the interfaces are undoped, and the atoms don't vibrate. Whether a layer could be grown, or would relax its strain, separate or take another structure, is untested. Each bulk layer keeps a centre of inversion, so a ferroelectric is calculated unpolarised. The superlattice's free planes can polarise. In five junctions with a titanate, barring their moves in the plane changed the r²SCAN line-up by up to 0.05 eV. Relaxed in the DFT code's r²SCAN, eleven alloys' lattice constants lay from 0.1% below to 0.8% above the interpolated ones, so an alloy's strains can be out by that much. Two B cations in equal amounts are in rock-salt order, whose gap may be far from a random alloy's. The layers share an AO plane at one interface and a BO₂ plane at the other, and the barriers are the mean of the two. Those planes leave no charge even where the cations' valences differ, so any electron gas is left out.", "definitions": "The barrier for electrons is the second layer's conduction edge less the first's, and that for holes is the first's valence edge less the second's. Of the four methods, the last is the result, and the only one that the check against measurements speaks of. The substrate only sets the lattice in the plane. Strain is positive under tension, against a lattice that in an alloy is interpolated linearly between calculated ones.", "barriers_from_the_first_layer_into_the_second_eV": {"r²SCAN": {"electrons": 1.242, "holes": 0.338}, "HSE06": {"electrons": 1.551, "holes": 0.605}, "dielectric-dependent hybrid": {"electrons": 1.694, "holes": 0.824}, "that hybrid with spin–orbit coupling": {"electrons": 2.219, "holes": 0.791}}, "calculated_alignment": "straddling (type I)", "layers": [{"material": "BiScO₃", "is_an_ordered_model_of_an_alloy": false, "strains_along_the_cell_vectors_in_the_plane_percent": [-0.79, -0.79], "principal_strains_in_the_plane_percent": [-0.79, -0.79], "strain_along_the_growth_percent": 0.53, "mean_bonds_A": {"Sc–O": 2.113}, "mean_B_O_B_angles_degrees": {"in the plane": 143.4, "across the plane": 143.7}, "electronic_permittivity_r2scan": 6.05, "share_of_exact_exchange": 0.165, "orbitals_of_the_edges_r2scan": {"valence": {"O 2p": 0.785, "Sc 4s": 0.006, "Sc 3d": 0.022, "Bi 6s": 0.16, "Bi 6p": 0.022}, "conduction": {"O 2s": 0.133, "O 2p": 0.115, "Sc 3s": 0.006, "Sc 4s": 0.013, "Sc 3d": 0.215, "Bi 6p": 0.518}}, "gap_eV": {"r²SCAN": 3.272, "HSE06": 3.909, "dielectric-dependent hybrid": 4.011, "that hybrid with spin–orbit coupling": 3.518}, "structure_before_relaxing_A": {"symbols": ["O", "O", "O", "O", "O", "O", "O", "O", "O", "O", "O", "O", "Sc", "Sc", "Sc", "Sc", "Bi", "Bi", "Bi", "Bi"], "cell": [[5.652, 0.0, 0.0], [0.0, 5.652, 0.0], [0.0, 0.0, 8.095428]], "positions": [[1.2717, 1.5543, -0.20238], [4.0977, 1.2717, 0.20238], [1.5543, 4.3803, -0.20238], [4.3803, 4.0977, 0.20238], [0.282608, 0.0, 2.023857], [2.543392, 2.826, 2.023857], [1.2717, 1.5543, 4.250094], [4.0977, 1.2717, 3.845334], [1.5543, 4.3803, 4.250094], [4.3803, 4.0977, 3.845334], [-0.282608, 0.0, 6.071571], [3.108608, 2.826, 6.071571], [0.0, 0.0, 0.0], [2.826, 2.826, 0.0], [0.0, 0.0, 4.047714], [2.826, 2.826, 4.047714], [2.826, 0.0, 2.023857], [0.0, 2.826, 2.023857], [2.826, 0.0, 6.071571], [0.0, 2.826, 6.071571]]}, "structure_after_relaxing_A": {"symbols": ["O", "O", "O", "O", "O", "O", "O", "O", "O", "O", "O", "O", "Sc", "Sc", "Sc", "Sc", "Bi", "Bi", "Bi", "Bi"], "cell": [[5.652, 0.0, 0.0], [0.0, 5.652, 0.0], [0.0, 0.0, 8.100081]], "positions": [[1.06234, 1.742966, 7.647841], [3.88834, 1.083034, 0.452239], [1.76366, 4.568966, 7.647841], [4.58966, 3.909034, 0.452239], [0.641438, 0.169965, 2.02502], [2.184562, 2.995965, 2.02502], [1.06234, 1.742966, 4.502279], [3.88834, 1.083034, 3.597801], [1.76366, 4.568966, 4.502279], [4.58966, 3.909034, 3.597801], [5.010562, -0.169965, 6.07506], [3.467438, 2.656035, 6.07506], [0.0, 0.0, 0.0], [2.826, 2.826, 0.0], [-0.0, 0.0, 4.05004], [2.826, 2.826, 4.05004], [2.873962, -0.202328, 2.02502], [-0.047962, 2.623672, 2.02502], [2.778038, 0.202328, 6.07506], [0.047962, 3.028328, 6.07506]]}}, {"material": "LaSc₀.₅In₀.₅O₃", "is_an_ordered_model_of_an_alloy": true, "strains_along_the_cell_vectors_in_the_plane_percent": [-2.32, -2.32], "principal_strains_in_the_plane_percent": [-2.32, -2.32], "strain_along_the_growth_percent": 2.27, "mean_bonds_A": {"In–O": 2.151, "Sc–O": 2.086}, "mean_B_O_B_angles_degrees": {"in the plane": 146.0, "across the plane": 148.2}, "electronic_permittivity_r2scan": 4.51, "share_of_exact_exchange": 0.222, "orbitals_of_the_edges_r2scan": {"valence": {"O 2p": 0.94, "In 4d": 0.019, "La 5p": 0.024, "La 5d": 0.011}, "conduction": {"O 2s": 0.026, "O 2p": 0.042, "In 5p": 0.042, "Sc 3d": 0.334, "La 5d": 0.238, "La 4f": 0.313}}, "gap_eV": {"r²SCAN": 4.853, "HSE06": 6.065, "dielectric-dependent hybrid": 6.53, "that hybrid with spin–orbit coupling": 6.528}, "structure_before_relaxing_A": {"symbols": ["O", "O", "O", "O", "O", "O", "O", "O", "O", "O", "O", "O", "In", "Sc", "Sc", "In", "La", "La", "La", "La"], "cell": [[5.652, 0.0, 0.0], [0.0, 5.652, 0.0], [0.0, 0.0, 8.297844]], "positions": [[1.2717, 1.5543, -0.207462], [4.0977, 1.2717, 0.207462], [1.5543, 4.3803, -0.207462], [4.3803, 4.0977, 0.207462], [0.282578, 0.0, 2.074461], [2.543422, 2.826, 2.074461], [1.2717, 1.5543, 4.356384], [4.0977, 1.2717, 3.941459], [1.5543, 4.3803, 4.356384], [4.3803, 4.0977, 3.941459], [-0.282578, 0.0, 6.223383], [3.108578, 2.826, 6.223383], [0.0, 0.0, 0.0], [2.826, 2.826, 0.0], [0.0, 0.0, 4.148922], [2.826, 2.826, 4.148922], [2.826, 0.0, 2.074461], [0.0, 2.826, 2.074461], [2.826, 0.0, 6.223383], [0.0, 2.826, 6.223383]]}, "structure_after_relaxing_A": {"symbols": ["O", "O", "O", "O", "O", "O", "O", "O", "O", "O", "O", "O", "In", "Sc", "Sc", "In", "La", "La", "La", "La"], "cell": [[5.652, 0.0, 0.0], [0.0, 5.652, 0.0], [-0.020672, 0.0, 8.367525]], "positions": [[1.138665, 1.707613, 7.907433], [3.941149, 1.156579, 0.481347], [1.69018, 4.495421, 7.886178], [4.492664, 3.944387, 0.460092], [0.564158, 0.176349, 2.136818], [2.251506, 3.002349, 2.046944], [1.104813, 1.669421, 4.66511], [3.975, 1.118387, 3.723671], [1.656328, 4.533613, 4.643855], [4.526516, 3.982579, 3.702416], [5.06717, -0.176349, 6.230707], [3.379822, 2.649651, 6.320581], [0.0, -0.0, 0.0], [2.826, 2.826, -0.0], [-0.010336, -0.0, 4.183763], [2.815664, 2.826, 4.183763], [2.891366, -0.23658, 2.097565], [-0.075702, 2.58942, 2.086198], [2.739962, 0.23658, 6.26996], [0.055031, 3.06258, 6.281327]]}}], "superlattice": {"thicknesses_A": {"BiScO₃": 22.3, "LaSc₀.₅In₀.₅O₃": 27.2}, "atoms_held": [1, 3, 6, 8, 11, 14, 17, 20, 23, 26, 29, 31, 34, 36, 39, 42, 45, 48, 51, 53, 56, 59, 63, 66, 70, 73, 76, 79, 82, 85, 89, 92, 95, 98, 102, 105, 108, 111, 115, 118], "structure_before_relaxing_A": {"symbols": ["O", "O", "O", "O", "O", "O", "O", "O", "O", "O", "O", "O", "O", "O", "O", "O", "O", "O", "O", "O", "O", "O", "O", "O", "O", "O", "O", "O", "O", "O", "O", "O", "O", "Sc", "Sc", "Sc", "Sc", "Sc", "Sc", "Sc", "Sc", "Sc", "Sc", "Sc", "Bi", "Bi", "Bi", "Bi", "Bi", "Bi", "Bi", "Bi", "Bi", "Bi", "Bi", "O", "O", "O", "O", "O", "O", "O", "O", "O", "O", "O", "O", "O", "O", "O", "O", "O", "O", "O", "O", "O", "O", "O", "O", "O", "O", "O", "O", "O", "O", "O", "O", "O", "O", "O", "O", "O", "O", "O", "In", "In", "In", "Sc", "Sc", "Sc", "Sc", "Sc", "Sc", "Sc", "In", "In", "In", "La", "La", "La", "La", "La", "La", "La", "La", "La", "La", "La", "La", "La"], "cell": [[5.652, 0.0, 0.0], [0.0, 5.652, 0.0], [-0.067184, 0.0, 49.469679]], "positions": [[0.995156, 1.742966, 49.017439], [1.06234, 1.742966, 7.647841], [1.06234, 1.742966, 15.747922], [3.88834, 1.083034, 8.55232], [3.88834, 1.083034, 16.652401], [1.696476, 4.568966, 49.017439], [1.76366, 4.568966, 7.647841], [1.76366, 4.568966, 15.747922], [4.58966, 3.909034, 8.55232], [4.58966, 3.909034, 16.652401], [0.641438, 0.169965, 2.02502], [0.641438, 0.169965, 10.125101], [0.641438, 0.169965, 18.225182], [2.184562, 2.995965, 2.02502], [2.184562, 2.995965, 10.125101], [2.184562, 2.995965, 18.225182], [1.06234, 1.742966, 4.502279], [1.06234, 1.742966, 12.60236], [1.06234, 1.742966, 20.702441], [3.88834, 1.083034, 3.597801], [3.88834, 1.083034, 11.697882], [3.88834, 1.083034, 19.797963], [1.76366, 4.568966, 4.502279], [1.76366, 4.568966, 12.60236], [1.76366, 4.568966, 20.702441], [4.58966, 3.909034, 3.597801], [4.58966, 3.909034, 11.697882], [4.58966, 3.909034, 19.797963], [5.010562, 5.482035, 6.07506], [5.010562, 5.482035, 14.175141], [3.467438, 2.656035, 6.07506], [3.467438, 2.656035, 14.175141], [3.467438, 2.656035, 22.275222], [-0.0, -0.0, 0.0], [-0.0, -0.0, 8.100081], [-0.0, -0.0, 16.200162], [2.826, 2.826, 8.100081], [2.826, 2.826, 16.200162], [-0.0, -0.0, 4.05004], [-0.0, -0.0, 12.150121], [-0.0, -0.0, 20.250202], [2.826, 2.826, 4.05004], [2.826, 2.826, 12.150121], [2.826, 2.826, 20.250202], [2.873962, 5.449672, 2.02502], [2.873962, 5.449672, 10.125101], [2.873962, 5.449672, 18.225182], [5.604038, 2.623672, 2.02502], [5.604038, 2.623672, 10.125101], [5.604038, 2.623672, 18.225182], [2.778038, 0.202328, 6.07506], [2.778038, 0.202328, 14.175141], [0.047962, 3.028328, 6.07506], [0.047962, 3.028328, 14.175141], [0.047962, 3.028328, 22.275222], [1.154169, 1.707613, 23.907012], [1.133497, 1.707613, 32.274537], [1.112825, 1.707613, 40.642062], [3.935981, 1.156579, 24.848451], [3.915309, 1.156579, 33.215976], [3.894637, 1.156579, 41.583501], [3.941149, 1.156579, 0.481347], [1.705684, 4.495421, 23.885757], [1.685012, 4.495421, 32.253282], [1.66434, 4.495421, 40.620807], [4.487496, 3.944387, 24.827196], [4.466824, 3.944387, 33.194721], [4.446152, 3.944387, 41.562246], [4.492664, 3.944387, 0.460092], [0.55899, 0.176349, 26.503922], [0.538318, 0.176349, 34.871447], [0.517646, 0.176349, 43.238972], [2.246338, 3.002349, 26.414048], [2.225666, 3.002349, 34.781573], [2.204994, 3.002349, 43.149098], [1.099645, 1.669421, 29.032214], [1.078973, 1.669421, 37.399739], [1.058301, 1.669421, 45.767264], [3.969832, 1.118387, 28.090775], [3.94916, 1.118387, 36.4583], [3.928488, 1.118387, 44.825825], [1.65116, 4.533613, 29.010959], [1.630488, 4.533613, 37.378484], [1.609816, 4.533613, 45.746009], [4.521348, 3.982579, 28.06952], [4.500676, 3.982579, 36.437045], [4.480004, 3.982579, 44.80457], [5.082674, 5.475651, 22.230286], [5.062002, 5.475651, 30.597811], [5.04133, 5.475651, 38.965336], [5.020658, 5.475651, 47.332861], [3.374654, 2.649651, 30.687685], [3.353982, 2.649651, 39.05521], [3.33331, 2.649651, 47.422735], [-0.005168, -0.0, 24.367104], [-0.02584, -0.0, 32.734629], [-0.046512, -0.0, 41.102154], [2.820832, 2.826, 24.367104], [2.80016, 2.826, 32.734629], [2.779488, 2.826, 41.102154], [2.826, 2.826, -0.0], [-0.015504, -0.0, 28.550867], [-0.036176, -0.0, 36.918392], [-0.056848, -0.0, 45.285917], [2.810496, 2.826, 28.550867], [2.789824, 2.826, 36.918392], [2.769152, 2.826, 45.285917], [2.886198, 5.41542, 26.464669], [2.865526, 5.41542, 34.832194], [2.844854, 5.41542, 43.199719], [5.57113, 2.58942, 26.453302], [5.550458, 2.58942, 34.820827], [5.529786, 2.58942, 43.188352], [2.755466, 0.23658, 22.269539], [2.734794, 0.23658, 30.637064], [2.714122, 0.23658, 39.004589], [2.69345, 0.23658, 47.372114], [0.049863, 3.06258, 30.648431], [0.029191, 3.06258, 39.015956], [0.008519, 3.06258, 47.383481]]}, "structure_after_relaxing_A": {"symbols": ["O", "O", "O", "O", "O", "O", "O", "O", "O", "O", "O", "O", "O", "O", "O", "O", "O", "O", "O", "O", "O", "O", "O", "O", "O", "O", "O", "O", "O", "O", "O", "O", "O", "Sc", "Sc", "Sc", "Sc", "Sc", "Sc", "Sc", "Sc", "Sc", "Sc", "Sc", "Bi", "Bi", "Bi", "Bi", "Bi", "Bi", "Bi", "Bi", "Bi", "Bi", "Bi", "O", "O", "O", "O", "O", "O", "O", "O", "O", "O", "O", "O", "O", "O", "O", "O", "O", "O", "O", "O", "O", "O", "O", "O", "O", "O", "O", "O", "O", "O", "O", "O", "O", "O", "O", "O", "O", "O", "O", "In", "In", "In", "Sc", "Sc", "Sc", "Sc", "Sc", "Sc", "Sc", "In", "In", "In", "La", "La", "La", "La", "La", "La", "La", "La", "La", "La", "La", "La", "La"], "cell": [[5.652, 0.0, 0.0], [0.0, 5.652, 0.0], [-0.067184, 0.0, 49.469679]], "positions": [[1.09279, 1.651949, 48.9719], [1.06234, 1.742966, 7.647841], [1.063285, 1.744643, 15.749126], [3.88834, 1.083034, 8.55232], [3.897116, 1.08669, 16.664268], [1.601963, 4.478436, 48.965144], [1.76366, 4.568966, 7.647841], [1.764895, 4.567156, 15.743542], [4.58966, 3.909034, 8.55232], [4.604955, 3.900802, 16.643869], [0.646949, 0.167928, 2.019426], [0.641438, 0.169965, 10.125101], [0.6449, 0.188108, 18.220635], [2.181039, 2.993901, 2.023944], [2.184562, 2.995965, 10.125101], [2.18712, 2.977319, 18.216708], [1.063544, 1.741793, 4.500228], [1.06234, 1.742966, 12.60236], [1.114662, 1.705972, 20.769529], [3.883924, 1.079161, 3.577237], [3.88834, 1.083034, 11.697882], [3.866513, 1.059614, 19.840487], [1.764776, 4.567996, 4.501285], [1.76366, 4.568966, 12.60236], [1.737169, 4.541459, 20.652002], [4.597797, 3.904142, 3.57959], [4.58966, 3.909034, 11.697882], [4.587265, 3.895891, 19.804842], [5.010403, 5.480767, 6.068435], [5.010562, 5.482035, 14.175141], [3.468929, 2.654789, 6.069256], [3.467438, 2.656035, 14.175141], [3.456615, 2.651487, 22.29528], [0.019916, 0.002041, -0.026735], [0.0, 0.0, 8.100081], [0.002898, 0.001966, 16.198681], [2.826, 2.826, 8.100081], [2.828294, 2.826422, 16.198993], [0.004591, 0.001807, 4.039252], [0.0, 0.0, 12.150121], [0.006509, -0.015399, 20.256642], [2.824723, 2.828602, 4.04141], [2.826, 2.826, 12.150121], [2.822574, 2.843689, 20.241584], [2.877694, 5.466865, 2.001704], [2.873962, 5.449672, 10.125101], [2.866831, 5.459741, 18.246829], [5.604567, 2.638417, 2.00295], [5.604038, 2.623672, 10.125101], [5.603459, 2.625394, 18.20722], [2.776988, 0.200606, 6.072602], [2.778038, 0.202328, 14.175141], [0.050332, 3.026985, 6.071283], [0.047962, 3.028328, 14.175141], [0.054663, 3.006153, 22.280495], [1.108204, 1.760928, 23.866688], [1.133497, 1.707613, 32.274537], [1.111913, 1.707399, 40.645041], [3.919689, 1.159343, 24.835663], [3.915309, 1.156579, 33.215976], [3.893468, 1.157218, 41.592553], [3.883109, 1.050724, 0.387095], [1.781536, 4.571666, 24.002463], [1.685012, 4.495421, 32.253282], [1.66371, 4.495802, 40.622696], [4.473064, 3.960647, 24.877351], [4.466824, 3.944387, 33.194721], [4.445322, 3.944668, 41.570348], [4.599138, 3.881011, 0.390931], [0.550188, 0.190921, 26.500998], [0.538318, 0.176349, 34.871447], [0.512425, 0.175643, 43.248003], [2.246773, 2.975126, 26.416345], [2.225666, 3.002349, 34.781573], [2.204642, 3.003377, 43.153421], [1.099296, 1.667698, 29.038619], [1.078973, 1.669421, 37.399739], [1.055849, 1.667933, 45.76024], [3.971871, 1.120213, 28.097929], [3.94916, 1.118387, 36.4583], [3.924108, 1.115185, 44.846577], [1.65141, 4.533847, 29.002674], [1.630488, 4.533613, 37.378484], [1.603375, 4.5322, 45.749467], [4.52091, 3.982053, 28.080773], [4.500676, 3.982579, 36.437045], [4.478224, 3.982782, 44.824626], [5.097644, 5.505981, 22.256879], [5.062289, 5.475877, 30.599859], [5.04133, 5.475651, 38.965336], [5.04254, 5.490937, 47.386825], [3.37322, 2.64965, 30.690096], [3.353982, 2.649651, 39.05521], [3.320708, 2.66503, 47.429917], [-0.007289, -0.008711, 24.36745], [-0.02584, 0.0, 32.734629], [-0.04791, 0.000235, 41.107163], [2.829043, 2.843674, 24.382637], [2.80016, 2.826, 32.734629], [2.77878, 2.826534, 41.105705], [2.809761, 2.829261, -0.015348], [-0.018308, 0.001106, 28.553588], [-0.036176, 0.0, 36.918392], [-0.057476, 0.000119, 45.30214], [2.809302, 2.82336, 28.554891], [2.789824, 2.826, 36.918392], [2.763744, 2.82645, 45.291268], [2.88066, 5.411373, 26.465442], [2.865526, 5.41542, 34.832194], [2.841614, 5.41751, 43.209754], [5.566128, 2.588771, 26.466488], [5.550458, 2.58942, 34.820827], [5.528838, 2.589726, 43.199633], [2.765626, 0.234988, 22.312536], [2.733684, 0.235847, 30.636249], [2.714122, 0.23658, 39.004589], [2.697894, 0.237183, 47.381269], [0.047361, 3.062397, 30.650233], [0.029191, 3.06258, 39.015956], [0.005489, 3.060686, 47.385581]]}}, "run_times": ["r²SCAN relaxation of a strained layer in the DFT code, 4 runs (20 atoms): 37 to 74 s each on 16 vCPUs (AMD EPYC, Intel Xeon).", "r²SCAN bands and permittivity of a strained layer in the DFT code, 2 runs (20 atoms): 170 to 346 s each on 16 vCPUs (Intel Xeon).", "r²SCAN, HSE06, dielectric-dependent hybrid and spin–orbit levels of a strained layer in the DFT code, 2 runs (20 atoms): 126 to 396 s each on 16 vCPUs (AMD EPYC, Intel Xeon).", "r²SCAN relaxation of the superlattice (120 atoms): 312 s on 16 vCPUs (Intel Xeon)."]}